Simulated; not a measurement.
{"formula": "C13H10BrNO", "space_group": "P-1", "property": "spin–orbit splittings at the band edges", "method": {"name": "r²SCAN with spin–orbit coupling", "program": "dft", "known_error": "In our tests on 11 semiconductors with no atom heavier than tellurium, r²SCAN's split-off energies were typically 5% under the measured ones (in Carrier and Wei, arXiv:cond-mat/0403409), while its gaps are usually too narrow, and its spin splittings have had only one test against measurement (Sakano et al., arXiv:1205.3005)."}, "notes": ["The bands, and so the gap, were made self-consistent with spin–orbit coupling, with no atom moved.", "The crystal has an inversion, which with time reversal keeps every level twofold, so no band's spins are split.", "Coordinates of k are in the reciprocal axes of the conventional cell.", "The remaining notes are on the crystal's structure and ground state.", "In a crystal of molecules, the gap in r²SCAN+rVV10 was typically 35 to 45% narrower than by G₀W₀ in our tests."], "values": {"r²SCAN_gap_without_the_coupling_eV": 3.25, "r²SCAN_gap_with_the_coupling_eV": 3.25, "valence_top_at": "Γ", "conduction_bottom_at": "near k = (0.44, 0.12, −0.25)", "valence_spin_splitting_meV": 0, "valence_spin_splitting_coefficient_α_eV_Å": 0, "conduction_spin_splitting_meV": 0, "conduction_spin_splitting_coefficient_α_eV_Å": 0}, "structure": {"cell": {"a": 5.361, "b": 7.397, "c": 13.789, "alpha": 104.55, "beta": 100.84, "gamma": 90.07}, "sites": [["C", "2i", 0.0203, 0.4236, 0.1582], ["C", "2i", 0.0762, 0.5, 0.6728], ["C", "2i", 0.1394, 0.5929, 0.7755], ["C", "2i", 0.1498, 0.6102, 0.3652], ["C", "2i", 0.2043, 0.9861, 0.6582], ["C", "2i", 0.2047, 0.0901, 0.7572], ["C", "2i", 0.2454, 0.533, 0.1964], ["C", "2i", 0.3126, 0.6259, 0.2993], ["C", "2i", 0.3788, 0.018, 0.1868], ["C", "2i", 0.3804, 0.1193, 0.2864], ["C", "2i", 0.4119, 0.881, 0.6357], ["C", "2i", 0.4123, 0.0852, 0.8334], ["C", "2i", 0.4253, 0.7715, 0.5303], ["H", "2i", 0.0315, 0.6467, 0.9224], ["H", "2i", 0.0394, 0.7237, 0.5012], ["H", "2i", 0.0416, 0.9911, 0.599], ["H", "2i", 0.0464, 0.1745, 0.7745], ["H", "2i", 0.2044, 0.5076, 0.6217], ["H", "2i", 0.2183, 0.0201, 0.1263], ["H", "2i", 0.2203, 0.2015, 0.3042], ["H", "2i", 0.315, 0.6782, 0.8035], ["H", "2i", 0.3707, 0.5492, 0.1456], ["H", "2i", 0.4862, 0.7122, 0.3279], ["O", "2i", 0.3694, 0.26, 0.497], ["N", "2i", 0.1955, 0.7096, 0.4686], ["Br", "2i", 0.4075, 0.2271, 0.9684]], "relaxed_in": "r²SCAN+rVV10", "starting_structure": "a measured one from the Crystallography Open Database"}, "ground_state": {"method": "r²SCAN+rVV10", "program": "dft", "energy_above_hull_meV_per_atom": 227, "magnetic_order": "none"}, "notes_on_the_results": {"notes": ["Without the coupling, neither edge is a threefold level that lies clear of the other bands, so no split-off energy is given."]}, "run_times": {"this_property": ["r²SCAN single point, 2 runs (52 atoms): 8 s (24 k-points) and 16 s (96 k-points) on 16 vCPUs (AMD EPYC).", "r²SCAN single point with band energies, 3 runs (52 atoms, 24 k-points): from 10 s (bands at 37 k-points) to 18 s (bands at 110 k-points) on 16 vCPUs, summing to 42 s.", "r²SCAN+SOC single point with band energies (52 atoms, 24 k-points, with a search for the band edges over many further k-points): 20 s on 16 vCPUs (AMD EPYC).", "Together these used 23 vCPU-minutes."]}}